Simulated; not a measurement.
{"formula": "YZrAl4", "space_group": "F-43m", "property": "relaxed structure and formation energy", "method": {"name": "r²SCAN", "program": "dft", "known_error": "On alloys and other crystals with few anions or none in our tests, it missed measured formation enthalpies by 0.05 eV per atom and volumes by 1.5% on average. Its competing phases and elements may have used any of our builds. Put on one zero, their energies agreed within 0.13 meV per atom in nine of ten, but about one magnetic run in fifty ended in another state."}, "notes": ["A learned potential took the relaxation's first steps, and DFT finished it. No distortion of lower symmetry was looked for, except any that an order of spins or orbitals brings, so the crystal may be unstable against one.", "The hull is built from a list of measured and predicted phases of these elements, in the same method. Most of those were relaxed by a learned potential and then loosely by DFT, which in a few left the potential's cell as it was.", "In our tests the cohesive energies of 22 transition metals missed by 0.4 eV per atom on average, and a compound carries its elements' errors in proportion.", "The states at the Fermi level are averaged over about 0.1 eV.", "The formation energy is relative to hcp Y (ferromagnetic in r²SCAN, unlike the real metal; the moments lower that metal by about 40 meV per Y atom), ω-Zr (lower in r²SCAN than its usual form) and fcc Al.", "Our list of phases has no other structure of this formula, so none was compared."], "values": {"formation_energy_eV_per_atom": -0.566, "energy_above_hull_meV_per_atom": 28, "cohesive_energy_eV_per_atom": 4.6, "band_gap_eV": 0.0, "states_at_fermi_level_per_eV_per_atom": 0.3, "unenhanced_sommerfeld_coefficient_mJ_per_K2_per_mol_of_atoms": 0.72, "density_g_per_cm3": 4.23, "volume_Å3_per_atom": 18.83, "magnetic_order": "none", "dimensions_of_bonding": 3, "is_polar": false, "nearest_neighbours_Å": {"Al–Al": 2.71, "Y–Al": 3.18, "Zr–Al": 3.18}, "neighbours": {"Y": "12 Al at 3.18 Å and 4 Zr at 3.32 Å", "Zr": "12 Al at 3.18 Å and 4 Y at 3.32 Å", "Al": "6 Al (3 at 2.71 and 3 at 2.72 Å), 3 Zr at 3.18 Å and 3 Y at 3.18 Å [icosahedron]"}, "lowest_mixture_of_other_formulas": [{"formula": "YAl2", "space_group": "Fd-3m", "share_of_atoms": 0.5, "formation_energy_eV_per_atom": -0.581, "structure_is_from": "the Materials Project"}, {"formula": "ZrAl2", "space_group": "P6_3/mmc", "share_of_atoms": 0.5, "formation_energy_eV_per_atom": -0.607, "structure_is_from": "the Materials Project"}], "energy_above_that_mixture_meV_per_atom": 28}, "structure": {"cell": {"a": 7.674}, "sites": [["Y", "4a", 0, 0, 0], ["Zr", "4c", 0.25, 0.25, 0.25], ["Al", "16e", 0.6247, 0.6247, 0.6247]], "relaxed_in": "r²SCAN", "before_relaxation": {"source": "a calculated one from the Alexandria database", "space_group": "F-43m", "cell": {"a": 7.698}, "sites": [["Y", "4a", 0, 0, 0], ["Zr", "4c", 0.25, 0.25, 0.25], ["Al", "16e", 0.6248, 0.6248, 0.6248]]}}, "notes_on_the_results": {"notes": ["The relaxed crystal is itself among the listed phases, one from Alexandria.", "No lower state came from starting with parallel or opposed spins."]}, "run_times": {"relaxation_and_ground_state": ["The learned potential PET-MAD, first guess at the structure, which DFT may not use (6 atoms): 15 s on 4 vCPUs (AMD EPYC).", "r²SCAN single point, 9 runs: from 5 s (6 atoms, 7×7×7 k-mesh, light settings) to 21 s (12 atoms, 216 k-points, spin-polarised, light settings) on 4 vCPUs (AMD EPYC), summing to 75 s.", "r²SCAN single point (12 atoms, 256 k-points, spin-polarised, light settings): 10 s on 16 vCPUs (AMD EPYC).", "r²SCAN relaxation (6 atoms, 7×7×7 k-mesh, 4 steps): 8 s on 4 vCPUs (AMD EPYC).", "r²SCAN single point with band energies (6 atoms, 432 k-points, bands at 72 k-points): 8 s on 4 vCPUs (AMD EPYC).", "Together these used 9.7 vCPU-minutes."]}}